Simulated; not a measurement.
{"formula": "C16H21NOTi", "space_group": "P-1", "property": "band gap", "method": {"name": "HSE06, without phonons or spin–orbit coupling, but for the values that name the coupling", "program": "dft", "known_error": ""}, "notes": ["Coordinates of k are in the reciprocal axes of the conventional cell."], "values": {"band_gap_eV": 3.54, "gap_type": "indirect, but nearly direct", "valence_top_at": "zone-boundary point k = (0.5, −0.5, 0.5)", "conduction_bottom_at": "zone-boundary point k = (0, 0.5, −0.5)", "least_direct_gap_eV": 3.55, "least_direct_gap_at": "zone-boundary point k = (0.5, −0.5, 0.5)", "band_gap_with_spin_orbit_eV": 3.54}, "structure": {"cell": {"a": 8.8, "b": 8.897, "c": 10.054, "alpha": 112.43, "beta": 91.08, "gamma": 104.85}, "sites": [["N", "2i", 0.0136, 0.0223, 0.2794], ["H", "2i", 0.0217, 0.7061, 0.4807], ["H", "2i", 0.0166, 0.5214, 0.8197], ["H", "2i", 0.0972, 0.1641, 0.0281], ["H", "2i", 0.1544, 0.6516, 0.5772], ["H", "2i", 0.1353, 0.8763, 0.8071], ["H", "2i", 0.2112, 0.8477, 0.5584], ["H", "2i", 0.2399, 0.6055, 0.1227], ["H", "2i", 0.2222, 0.6282, 0.3062], ["H", "2i", 0.2348, 0.3903, 0.4939], ["H", "2i", 0.1948, 0.8181, -0.0052], ["H", "2i", 0.3098, 0.6093, 0.847], ["H", "2i", 0.3141, 0.0972, 0.7546], ["H", "2i", 0.3798, 0.0218, 0.4647], ["H", "2i", 0.3485, -0.0203, -0.0262], ["H", "2i", 0.3769, 0.775, 0.2703], ["H", "2i", 0.4134, 0.2883, 0.0783], ["H", "2i", 0.39, 0.8695, 0.0778], ["H", "2i", 0.4553, 0.2423, 0.509], ["H", "2i", 0.4575, 0.398, 0.8156], ["H", "2i", 0.4994, 0.4281, 0.366], ["H", "2i", 0.5175, 0.0963, 0.3608], ["Ti", "2i", 0.2416, 0.0769, 0.2509], ["C", "2i", 0.0024, 0.2602, 0.7698], ["C", "2i", 0.046, 0.8369, 0.7136], ["C", "2i", 0.0809, 0.4285, 0.8045], ["C", "2i", 0.0828, 0.1366, 0.7504], ["C", "2i", 0.1077, 0.2745, 0.2688], ["C", "2i", 0.1124, 0.7558, 0.5742], ["C", "2i", 0.1674, 0.2367, 0.1335], ["C", "2i", 0.2395, 0.3572, 0.3791], ["C", "2i", 0.2551, 0.6955, 0.2357], ["C", "2i", 0.247, 0.4774, 0.8196], ["C", "2i", 0.2487, 0.1889, 0.7678], ["C", "2i", 0.3018, 0.9237, 0.0492], ["C", "2i", 0.3345, 0.299, 0.1602], ["C", "2i", 0.3291, 0.3584, 0.8021], ["C", "2i", 0.3793, 0.3725, 0.3115], ["C", "2i", 0.4154, 0.1176, 0.4197], ["O", "2i", 0.1599, 0.8088, 0.2508]], "relaxed_in": "r²SCAN+rVV10", "starting_structure": "a measured one from the Crystallography Open Database"}, "ground_state": {"method": "r²SCAN+rVV10", "program": "dft", "energy_above_hull_meV_per_atom": 235, "band_gap_eV": 2.6, "magnetic_order": "none"}, "notes_on_the_results": {"notes": ["Spin–orbit coupling doesn't change the gap in r²SCAN on this structure, and so is taken not to change HSE06's.", "The remaining notes are on the crystal's structure and ground state.", "Its volume ends 6% smaller than in the measured structure from which it began. The calculation leaves out thermal and zero-point expansion."]}, "run_times": {"this_property": ["HSE06 single point with band energies (80 atoms, 18 k-points, bands at 7 k-points): 72 s on 32 vCPUs (Intel Xeon).", "r²SCAN single point, 2 runs (80 atoms): 12 s (18 k-points) and 34 s (72 k-points) on 16 vCPUs (Intel Xeon).", "r²SCAN single point with band energies, 3 runs (80 atoms, 18 k-points): from 26 s (bands at 30 k-points) to 50 s (bands at 70 k-points) on 16 vCPUs (Intel Xeon), summing to 2.0 min.", "r²SCAN+SOC single point with band energies (80 atoms, 18 k-points, with a search for the band edges over many further k-points): 67 s on 16 vCPUs (Intel Xeon).", "Together these used 1.7 vCPU-hours.", "Of these, the runs added for a study of the band edges with spin–orbit coupling (methods run: r²SCAN, r²SCAN+SOC) used 62 vCPU-minutes.", "A calculation may also rest on runs that weren't added for it."]}}